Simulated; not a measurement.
{"formula": "Ba4YPu3O12", "space_group": "P-1", "property": "Bader charges", "method": {"name": "r²SCAN+U (U = 1 eV on Pu), with Bader's analysis of the density", "program": "our DFT code", "known_error": "In our tests on over 100 crystals, our DFT code's and VASP's mean charges of an element differed by 0.01 e in the median, and by about 0.3 e at most, in perchlorates, where our DFT code's match a calculation with all the electrons."}, "notes": ["Sites are numbered by element in the order of the structure's list, and are given only where an element's atoms differ by 0.05 e or more.", "A Bader charge is not an oxidation state: in a salt it's usually smaller, and in an alloy it also counts how the atoms share the space.", "Our own script averages the atoms' charges, and gives any maximum of the density on a bond between two like atoms of a non-metal or metalloid to those atoms.", "The values leave out spin–orbit coupling.", "The remaining notes are on the crystal's structure and ground state.", "The crystal's structure is within 0.1 Å of space group C2/m.", "With spin–orbit coupling a gap in r²SCAN+U is usually too narrow, so it needn't be nearer the real one than the gap without.", "r²SCAN+U can choose the wrong magnetic order, or give one to a crystal that really has none.", "With a U, an order of the f orbitals can distort a crystal far more than it really does."], "caution": "The crystal's structure or ground state is in some doubt; see the notes after the results.", "values": {"mean_charges_e": {"Ba": 1.58, "Y": 2.21, "Pu": 2.44, "O": -1.32}, "charges_of_unlike_sites_e": {"Pu1": 2.56, "Pu2": 2.38, "Pu3": 2.39, "O1": -1.3, "O2": -1.28, "O3": -1.29, "O4": -1.37, "O5": -1.37, "O6": -1.32}, "mean_basin_volumes_Å3": {"Ba": 24.1, "Y": 12.2, "Pu": 15.2, "O": 14.9}}, "structure": {"cell": {"a": 7.549, "b": 7.566, "c": 7.569, "alpha": 110.16, "beta": 109.95, "gamma": 108.18}, "sites": [["Ba", "1a", 0, 0, 0], ["Ba", "1e", 0.5, 0.5, 0], ["Ba", "1f", 0.5, 0, 0.5], ["Ba", "1g", 0, 0.5, 0.5], ["Y", "1b", 0, 0, 0.5], ["Pu", "1c", 0, 0.5, 0], ["Pu", "1d", 0.5, 0, 0], ["Pu", "1h", 0.5, 0.5, 0.5], ["O", "2i", 0.0436, 0.2564, 0.8067], ["O", "2i", 0.241, 0.5473, 0.2914], ["O", "2i", 0.2458, 0.7391, 0.9982], ["O", "2i", 0.2513, 0.9465, 0.7042], ["O", "2i", 0.2579, 0.2548, 0.5049], ["O", "2i", 0.4473, 0.2515, 0.1973]], "relaxed_in": "r²SCAN+U (U = 1 eV on Pu)", "starting_structure": "a calculated one from the Alexandria database"}, "ground_state": {"method": "r²SCAN+U", "program": "our DFT code", "energy_above_hull_meV_per_atom": 20, "magnetic_order": "ferrimagnetic"}, "notes_on_the_results": {"notes": ["The remaining notes are on the crystal's structure and ground state.", "The crystal's relaxation began in space group Im-3m with 20 atoms in the primitive cell, and didn't keep that symmetry.", "The ground state's moments on plutonium are the spins alone, without the orbital moments that spin–orbit coupling brings. The real moments on plutonium, and their order, may be quite different, or they may vanish."]}, "run_times": {"this_property": ["Our DFT code, r²SCAN+U single point with Bader charges (40 atoms, 54 k-points, spin-polarised): 7.5 min on 16 vCPUs (Intel Xeon)."]}}